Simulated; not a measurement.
{"formula": "CoNi4Al5", "space_group": "P4/mmm", "property": "optical response and colour of a metal", "method": {"name": "r²SCAN", "program": "dft", "known_error": "In our tests on 21 metals, its reflectance near 633 nm missed the measured one by 4 percentage points in the median, but by 19 to 28 in copper, TiN and AuAl₂, and in an earlier test by 38 in VN."}, "notes": ["The spectrum is that of independent particles, without local fields or spin–orbit coupling. The free electrons' damping isn't calculated, but taken as 0.1 eV. The transitions between bands are smeared by 0.1 eV, and their lifetimes, which would smooth peaks and dips, are left out.", "A reflectance is a flat surface's at normal incidence, and the colour is that of its mirror reflection in daylight. They and ε are means over polarisations. The film is free-standing and has that mean ε, and the sunlight is AM1.5G. The sphere is far smaller than the wavelength, and a value for a range is a mean over photon energy. The dip is the lowest clear local minimum from 390 to 750 nm, and its place is only rough.", "These are the figures of the magnetic order that is given, and can change much with that order. The plasma energy and colour can be far off if the moments are false.", "The lowest plasmon is taken as the first energy at which ε₁ rises through zero with an ε₂ under 2, or under 5 if that zero is sharp. The strongest peak of energy loss can lie far higher. Over 8 eV ε₁ often grazes zero, so the plasmon can be many eV wide, and another zero could have counted. Its energy hasn't been tested against measurement.", "The remaining notes are on the crystal's structure and ground state.", "r²SCAN puts the magnetic metals Cr, Fe and Co too low in energy beside many of their compounds, so one that has been made can seem unstable, most of all where that element is among its competing phases.", "r²SCAN can give a metal moments that are too large, or that the real one lacks, and can choose the wrong order."], "caution": "The crystal's structure or ground state is in some doubt; see the notes after the results.", "structure": {"cell": {"a": 2.863, "c": 14.246}, "sites": [["Co", "1a", 0, 0, 0], ["Ni", "2g", 0, 0, 0.1987], ["Ni", "2g", 0, 0, 0.3986], ["Al", "1d", 0.5, 0.5, 0.5], ["Al", "2h", 0.5, 0.5, 0.0972], ["Al", "2h", 0.5, 0.5, 0.299]], "relaxed_in": "r²SCAN", "starting_structure": "a calculated one from the Alexandria database"}, "values": {"unscreened_plasma_energy_of_free_electrons_eV": 6.26, "least_unscreened_plasma_energy_over_polarisations_eV": 5.43, "polarisation_of_plasmon_and_onset": "across c", "lowest_plasmon_eV": 18.27, "interband_onset_eV": null, "reflectance_percent": {"450 nm": 44, "550 nm": 35, "633 nm": 39, "650 nm": 42}, "permittivity_at_633_nm": {"ε1": -0.56, "ε2": 7.5}, "dip_in_reflectance": {"wavelength_nm": 570, "reflectance_percent": 35}, "interband_ε2": {"0.5 eV": 25, "0.75 eV": 22, "1 eV": 10, "1.25 eV": 7.9, "1.5 eV": 7.6, "2 eV": 7.1, "3 eV": 12, "5 eV": 9.5}, "plasmonic_quality_−ε1/ε2_at_633_nm": 0.07, "colour_CIELAB": {"L*": 67, "a*": 6, "b*": -9, "C*": 11}, "sunlight_absorbed_by_an_opaque_piece_percent": 40, "daylight_through_a_10_nm_film_percent": 44, "width_of_hyperbolic_range_eV": 0.0, "absorption_of_a_small_sphere_in_water_um2_per_um3": {"400 to 700 nm": 20, "700 to 1350 nm": 9.1}, "mean_interband_ε2_from_800_to_2500_nm": 13}, "ground_state": {"method": "r²SCAN", "program": "dft", "energy_above_hull_meV_per_atom": 5, "magnetic_order": "ferromagnetic", "kind_of_order_is_decided_in_this_method": false}, "notes_on_the_results": {"notes": ["The free electrons' plasma energy is 6.26 eV (6.6 across c and 5.4 along c). The plasmon is given for light polarised across c, where the crystal conducts best. That polarisation's ε₁ first rises through zero at 1.97 eV, but with an ε₂ of 7.4 that is too damped to count as a plasmon. The lowest zero that is sharp, or has little loss, is the plasmon at 18.27 eV.", "Up to 8 eV, the mean ε₂ of the transitions between bands has local peaks of 13 at 2.8 eV, 16 at 4.6 eV and 11 at 6.2 eV. For light polarised across c, the ε₂ of the transitions between bands is already over 1 at 0.3 eV, the lowest energy that is looked at, so no onset is given. A clear window, in which it stays under 1 just above the plasmon, is looked for only where the plasmon lies under 5 eV.", "At 633 nm, depending on the polarisation, it reflects 38% across c and 42% along c, a contrast of 5 points by the unrounded values.", "Between 0.5 and 5 eV, a small sphere of it in water absorbs with its most prominent peak at 3.43 eV, where its cross-section for each volume is 37 μm² per μm³ and ε is 0.26 + 7.4i for the polarisation that absorbs most. By 5 eV that cross-section has risen further, to 50. The sphere's plasmon needs ε₁ near −3.5 and a small ε₂.", "From 2.93 eV to 3.38 eV, ε₁ is negative for one polarisation and positive for another, and that is the widest of several such stretches. But to count as hyperbolic it has to be larger in size than ε₂ in both, and no such range is 0.05 eV wide. Within that stretch it comes nearest at 3.30 eV, where ε is −0.53 + 8.2i across c and 0.60 + 8.7i along c.", "The remaining notes are on the crystal's structure and ground state.", "The magnetic order is undecided, since the lowest states are too close to rank with confidence."]}, "run_times": {"this_property": ["r²SCAN single point with independent-particle optics (10 atoms, 968 k-points, 119 bands, k·p interpolation between the k-points, spin-polarised): 81 s on 16 vCPUs (AMD EPYC)."]}}